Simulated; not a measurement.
{"formula": "Ni8RuPt2", "space_group": "P-1", "property": "Mössbauer parameters", "of": {"nucleus": "99Ru"}, "method": {"name": "r²SCAN", "program": "dft", "known_error": "In our tests its isomer shifts missed 11 measured ones by 0.06 mm/s on average, of a range of 1.9."}, "notes": ["The parameters are for atoms at rest. Velocities are for the γ ray of 89.4 keV. The coupling is eQVzz, for the excited level's tabulated quadrupole moment Q of +231 mb (Stone, IAEA, INDC(NDS)-0833, 2021).", "The hyperfine field rests on the calculated magnetic order, leaves out its orbital and dipolar parts, which can be as large, and isn't given as a value. In our tests on two oxides, with parallel spins, it was 0.9 and 2.9 times the measured one.", "The isomer shift is against Ru metal, from the density at the nucleus by a straight line that is fitted to the measured shifts of 11 sites. Four of those are complex ions, which we calculated in salts of our own choice. We haven't compared this nucleus's calculated couplings with measured ones.", "Spin–orbit coupling is left out, which can move the gradients at and beside Pt. In our tests it moved some heavy elements' by next to nothing, and Bi's in Bi₂Se₃ by over half.", "The gradients are those of the magnetic state, whose order, uneven filling of the orbitals or slight distortion can give a site a gradient or an asymmetry that the structure's symmetry forbids.", "Where the asymmetry is near 1, the signs and Vzz's axis say little.", "The remaining notes are on the crystal's structure and ground state.", "The magnetic orders were compared without spin–orbit coupling, which is strong on Ru, and can change which is lowest.", "r²SCAN can give a metal moments that are too large, or that the real one lacks, and can choose the wrong order."], "structure": {"cell": {"a": 4.428, "b": 4.427, "c": 6.796, "alpha": 96.38, "beta": 90.71, "gamma": 99.25}, "sites": [["Ni", "2i", 0.0895, 0.5423, 0.1819], ["Ni", "2i", 0.1803, 0.0982, 0.3642], ["Ni", "2i", 0.2625, 0.6325, 0.5459], ["Ni", "2i", 0.4553, 0.7251, 0.9067], ["Ru", "1a", 0, 0, 0], ["Pt", "2i", 0.3702, 0.185, 0.7234]], "relaxed_in": "r²SCAN", "starting_structure": "a calculated one from the Alexandria database"}, "values": {"sites": {"Ru": {"isomer_shift_mm_per_s": -0.13, "quadrupole_coupling_mm_per_s": -0.16, "Vzz_1e21_V_per_m2": -2.06, "asymmetry": 0.81, "Vzz_axis": "at 81° to its shortest bond (to Ni)", "contact_hyperfine_field_T": null}}}, "ground_state": {"method": "r²SCAN", "program": "dft", "energy_above_hull_meV_per_atom": 49, "magnetic_order": "ferromagnetic"}, "notes_on_the_results": {"notes": ["At Ru the calculation gives a contact hyperfine field of −46.2 T, counted as positive along the crystal's net spin moment.", "By Löwdin's projections, Ru's d orbitals hold 7.40 electrons, and dxy + dx²−y² − (dxz + dyz)/2 − dz² is +0.08, with z along the axis of Vzz. These counts move charge from anions to cations, so they compare only between sites with like neighbours, and to about 0.03 electron. A positive imbalance makes Vzz more positive, but uneven p orbitals, which aren't counted, often outweigh it."]}, "run_times": {"this_property": ["r²SCAN single point with electric field gradients, 2 runs (11 atoms, spin-polarised): 3.7 min (704 k-points) and 9.2 min (1,440 k-points) on 16 vCPUs (Intel Xeon).", "r²SCAN single point (11 atoms, 704 k-points, spin-polarised): 4.9 min on 16 vCPUs (Intel Xeon).", "Together these used 4.7 vCPU-hours."]}}